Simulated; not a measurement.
{"formula": "MnFe2Ge3", "space_group": "Cmmm", "property": "orbital make-up of the electronic states", "method": {"name": "r²SCAN, with Löwdin's projections of the states", "program": "our DFT code", "known_error": "In our tests on 61 crystals, our DFT code and VASP agreed within 0.05 eV on a centre and 1 point on a share nine times in ten, but another choice of orbitals often changes a share by 10 to 60% of itself, and typically moves a centre by 0.1 eV, or by 0.3 for an early metal's d and 0.7 for a metal's p."}, "notes": ["Our DFT code projects the states on free atoms' orbitals, made orthogonal by Löwdin's method, and our own script averages over energy, so counts and shares are approximate.", "A shell's centre is the mean energy of the middle 80% of its filled states, over all its element's atoms, and its marks are the means around their 10% and 90% points. Its count includes its share of the bonds, so a formally empty shell has one too.", "Energies are from the Fermi level, and states are counted down to −12 eV, or −17 for Ge 4s and Ge 4p. A shell may have gaps between its marks, so its centre is a mean and needn't be a level. Weight in a distant band can pull a mark far out, and the centre too.", "Densities of states are of both spins, and are converged to about 5%, except beside narrow peaks and in dips. Those at the Fermi level are averaged over about 0.1 eV, so beside a steep edge they take in its tail.", "The rest of the states lies in shells that aren't named, such as most elements' outer s, or in no orbital, as between the atoms. Most metals' empty p shells aren't projected on, so their neighbours' counts and shares take in part of that weight.", "The remaining notes are on the crystal's structure and ground state.", "r²SCAN puts the magnetic metals Cr, Fe and Co too low in energy beside many of their compounds, so one that has been made can seem unstable, most of all where that element is among its competing phases.", "r²SCAN can give a metal moments that are too large, or that the real one lacks, and can choose the wrong order."], "structure": {"cell": {"a": 4.949, "b": 8.704, "c": 4.101}, "sites": [["Mn", "2a", 0, 0, 0], ["Fe", "4e", 0.25, 0.25, 0], ["Ge", "2b", 0.5, 0, 0], ["Ge", "4j", 0, 0.1671, 0.5]], "relaxed_in": "r²SCAN", "starting_structure": "a calculated one from the Open Quantum Materials Database"}, "values": {"filled_shells": {"Mn 3d": {"electrons_per_atom": 5.9, "centre_eV": -2.58, "lower_mark_eV": -5.0, "upper_mark_eV": -0.9}, "Fe 3d": {"electrons_per_atom": 6.9, "centre_eV": -2.8, "lower_mark_eV": -4.9, "upper_mark_eV": -1.0}, "Ge 4s": {"electrons_per_atom": 1.5, "centre_eV": -9.36, "lower_mark_eV": -11.6, "upper_mark_eV": -5.0}, "Ge 4p": {"electrons_per_atom": 2.9, "centre_eV": -3.98, "lower_mark_eV": -7.7, "upper_mark_eV": -1.4}}, "states_at_the_fermi_level_per_eV_per_atom": 0.43, "mean_states_per_eV_per_atom_in_ranges_from_the_fermi_level": {"−1.5 to 0 eV": 0.51, "−0.3 to 0 eV": 0.42, "0 to 0.3 eV": 0.48, "0 to 1.5 eV": 0.72}, "shares_at_the_fermi_level_percent": {"Fe 3d": 47, "Mn 3d": 26, "Ge 4p": 21, "Ge 4s": 3, "the rest": 3}, "states_at_the_fermi_level_per_eV_per_atom_of_its_element": {"Mn 3d": 0.66, "Fe 3d": 0.6, "Ge 4s": 0.027, "Ge 4p": 0.18}}, "ground_state": {"method": "r²SCAN", "program": "our DFT code", "energy_above_hull_meV_per_atom": 54, "magnetic_order": "antiferromagnetic"}, "notes_on_the_results": {"notes": ["Within 1.5 eV of the Fermi level the density of states, per eV and atom and averaged over about 0.1 eV, is highest (1.04) at +1.10 eV. Within 1.5 eV of the Fermi level it is lowest (0.36) at −0.60 eV."]}, "run_times": {"this_property": ["Our DFT code, r²SCAN single point with density of states (12 atoms, 320 k-points, 1,800-point k-mesh for the density of states, spin-polarised): 52 s on 16 vCPUs (AMD EPYC)."]}}